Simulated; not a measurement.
{"formula": "Sc6Al2ON", "space_group": "Fm-3m", "property": "optical response and colour of a metal", "method": {"name": "r²SCAN", "program": "dft", "known_error": "In our tests on 21 metals, its reflectance near 633 nm missed the measured one by 4 percentage points in the median, but by 19 to 28 in copper, TiN and AuAl₂, and in an earlier test by 38 in VN."}, "notes": ["The spectrum is that of independent particles, without local fields or spin–orbit coupling. The free electrons' damping isn't calculated, but taken as 0.1 eV. The transitions between bands are smeared by 0.1 eV, and their lifetimes, which would smooth peaks and dips, are left out.", "A reflectance is a flat surface's at normal incidence, and the colour is that of its mirror reflection in daylight. They and ε are means over polarisations. The film is free-standing and has that mean ε, and the sunlight is AM1.5G. The sphere is far smaller than the wavelength, and a value for a range is a mean over photon energy. The dip is the lowest clear local minimum from 390 to 750 nm, and its place is only rough.", "The lowest plasmon is taken as the first energy at which ε₁ rises through zero with an ε₂ under 2, or under 5 if that zero is sharp. The strongest peak of energy loss can lie far higher."], "structure": {"cell": {"a": 8.774}, "sites": [["Sc", "24e", 0.252, 0, 0], ["Al", "8c", 0.25, 0.25, 0.25], ["O", "4a", 0, 0, 0], ["N", "4b", 0.5, 0.5, 0.5]], "relaxed_in": "r²SCAN", "starting_structure": "a calculated one from the Alexandria database"}, "values": {"unscreened_plasma_energy_of_free_electrons_eV": 3.29, "lowest_plasmon_eV": 0.73, "interband_onset_eV": null, "width_of_clear_window_above_plasmon_eV": 0.07, "reflectance_percent": {"450 nm": 56, "550 nm": 57, "633 nm": 56, "650 nm": 57}, "permittivity_at_633_nm": {"ε1": 6.0, "ε2": 28}, "dip_in_reflectance": {"wavelength_nm": 580, "reflectance_percent": 52}, "interband_ε2": {"0.5 eV": 2.7, "0.75 eV": 0.85, "1 eV": 6.1, "1.25 eV": 11, "1.5 eV": 16, "2 eV": 25, "3 eV": 12, "5 eV": 6.9}, "colour_CIELAB": {"L*": 79, "a*": -3, "b*": 0, "C*": 3}, "sunlight_absorbed_by_an_opaque_piece_percent": 51, "daylight_through_a_10_nm_film_percent": 18, "absorption_of_a_small_sphere_in_water_um2_per_um3": {"400 to 700 nm": 14, "700 to 1350 nm": 3.0}, "mean_interband_ε2_from_800_to_2500_nm": 7.3}, "ground_state": {"method": "r²SCAN", "program": "dft", "energy_above_hull_meV_per_atom": 0, "magnetic_order": "none"}, "notes_on_the_results": {"notes": ["With the transitions between bands, the lowest plasmon lies at 0.73 eV, where the mean ε₁ rises through zero and ε₂, with the free electrons' part, is 3.6. With such a loss a zero counts only if its width is under a fifth of its energy, and this one's width is 0.09 eV, which depends on the assumed damping.", "Up to 8 eV, the mean ε₂ of the transitions between bands has local peaks of 30 at 1.9 eV, 11 at 3.8 eV and 7.4 at 5.5 eV. It is already over 1 at 0.3 eV, the lowest energy that is looked at, so no onset is given. It stays under 1 from the plasmon up to 0.79 eV, which is a clear window of 0.07 eV, less than the transitions are smeared by.", "Between 0.5 and 5 eV, a small sphere of it in water absorbs with its most prominent peak at 4.44 eV, where its cross-section for each volume is 81 μm² per μm³ and ε is −1.5 + 5.1i. The sphere's plasmon needs ε₁ near −3.5 and a small ε₂."]}, "run_times": {"this_property": ["r²SCAN single point with independent-particle optics (10 atoms, 7×7×7 k-mesh, 81 empty bands): 4.2 min on 4 vCPUs (AMD EPYC)."]}}